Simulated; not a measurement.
{"property": "adsorption energy beyond DFT", "adsorbate": "H", "adsorbate_name": "hydrogen atom", "adsorbate_formula": "H", "surface": "bare W(110)", "series": ["Adsorption of single atoms on bare W(110), changing the element", "Adsorption of H on the close-packed faces of bare metals, changing the metal", "Adsorption of H on the metals, nitrides and oxides that meet in selective deposition, changing the surface"], "definition": "The energy of the slab with one adsorbate, less those of the relaxed clean slab and the free adsorbate, so that a negative one means binding. It has no zero-point, thermal or spin–orbit term.", "slab": "The slab was cut from the bulk crystal, with 4 atomic layers. The lowest 2 are held at the bulk's places. Its cell has 64 W, and one adsorbate on one side, which is 0.88 per nm².", "structures": "A value beyond DFT is from single points on r²SCAN+rVV10's lattice and structures, and not at its own minimum. The structure with the adsorbate is the lowest found in which it stays whole, from poses that learned potentials proposed. It is bonded to 3 W of the surface, in a hollow with no atom of the next layer beneath it.", "methods": {"RPA": "Exact exchange and the RPA's correlation on PBEsol's orbitals, with PAW, cutoffs of 570 eV for the orbitals and 200 eV for the response, and the DFT code's own corrections for that cutoff and for the mesh. It takes the whole slab, without spin, in a cell 20 Å high, with a shifted 2×2 mesh, and the free adsorbate in a box, spin-polarised, with 1 unpaired electron. The slab has Fermi–Dirac smearing of 0.1 eV.", "the functionals": "Plane-wave PAW DFT, with a dipole correction and Gaussian smearing of 0.2 eV, extrapolated to none. r²SCAN+rVV10 relaxed the slabs at a cutoff of 570 eV with a Γ-centred 3×3 mesh. rev-vdW-DF2, vdW-DF2 and RPBE each relaxed the lowest structure and its references again, with no search of its own (so a looser form may be lower in it) and with the slab scaled to its own lattice, at 510 eV (570 for vdW-DF2). The free adsorbate is in a box, at Γ with 0.01 eV of smearing. The DFT code's cutoffs are the middle of a smooth edge, and its single points have its search for lower electronic states. The slab's runs have no spin, and that with the adsorbate was tested for a magnetic state."}, "known_errors": {"beyond DFT": "This sort of face and adsorbate is unchecked against measurements. Against 14 measured energies of H, O, I, CH₃, CO and NO on late transition metals, RPA erred by 0.12 eV (6%) on average, which met our marks; r²SCAN+rVV10 erred by 0.54 eV (27%) in the same cases. In tests of convergence alone, a finer mesh or a higher response cutoff moved the RPA by 0.01 eV (1%) on average.", "the functionals": "Against 21 measured energies of atoms, CH₃, CO and NO on late transition metals, most at a higher coverage than ours, r²SCAN+rVV10 failed our check. It missed them by 0.55 eV on average (23% of their mean), always binding too strongly, and changes between like cases by 0.14 eV (38%). The other methods' errors in the energies were 20% in rev-vdW-DF2, 8% in vdW-DF2 and 8% in RPBE. For CO and NO alone r²SCAN+rVV10's error was 51%, and it put CO on another site on 4 of 5 metals where it is measured on top. Against the RPA on its own structures, on Cu, Ru, Mo and TiN, r²SCAN+rVV10 bound molecules more strongly by 0.42 eV on average (44%, in 38 cases), and atoms and radicals by 0.45 eV (12%, in 17). rev-vdW-DF2 did so by 21% and 13%. In 70 random cases, two searches that were at least as thorough as this one differed by over 0.05 eV in five (by up to 1.2 eV, or about 50%), and in a sixth only one of them found a minimum with the molecule whole. So a lower structure is missed in a few per cent or more. In 25 cases, 1.3 to 2 times the area moved the energy by 0.02 eV on average (1%), and 0.19 at most. On ten metallic faces two more held layers moved CO's and O's energies by 0.06 eV on average (2%), and by 0.13 at most."}, "adsorption_energy_eV": {"RPA": -3.06, "r²SCAN+rVV10": -3.22, "rev-vdW-DF2": -3.16, "vdW-DF2": -2.95, "RPBE": -2.93}, "agreement": "All the methods agree on the sign.", "structure": {"about": "In Å, from the slab's nearest atom, with z along the outward normal.", "cell_ang": [[10.951, 0.0, 0.0], [-3.65, 10.325, 0.0], [0.0, 0.0, 24.0]], "adsorbate": ["H 1.29 -0.91 1.09"], "nearest_atoms_of_the_slab": ["W 0.00 0.00 0.00", "W 2.77 -0.02 0.01", "W 0.94 -2.60 0.01", "W 3.69 -2.61 -0.01", "W 1.84 -1.30 -2.17", "W 1.83 2.57 -0.01", "W -1.81 -2.59 -0.01", "W 0.93 1.28 -2.17", "W -0.90 -1.30 -2.17", "W -0.90 2.57 -0.01"]}, "run_times": ["the RPA on PBEsol's orbitals, in the DFT code, 2 runs (64 to 65 atoms): 157 s each on one H200.", "the RPA on PBEsol's orbitals, for the free adsorbate, in the DFT code (1 atoms): 11 s on one H100."]}